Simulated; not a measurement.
{"formula": "LaIrPd2Al4", "space_group": "R-3m", "property": "orbital make-up of the electronic states", "method": {"name": "r²SCAN, with Löwdin's projections of the states", "program": "our DFT code", "known_error": "In our tests on 61 crystals, our DFT code and VASP agreed within 0.05 eV on a centre and 1 point on a share nine times in ten, but another choice of orbitals often changes a share by 10 to 60% of itself, and typically moves a centre by 0.1 eV, or by 0.3 for an early metal's d and 0.7 for a metal's p."}, "notes": ["Our DFT code projects the states on free atoms' orbitals, made orthogonal by Löwdin's method, and our own script averages over energy, so counts and shares are approximate.", "A shell's centre is the mean energy of the middle 80% of its filled states, over all its element's atoms, and its marks are the means around their 10% and 90% points. Its count includes its share of the bonds, so a formally empty shell has one too.", "Energies are from the Fermi level, and states are counted down to −12 eV, or −17 for La 5d and Al 3p. A shell may have gaps between its marks, so its centre is a mean and needn't be a level. Weight in a distant band can pull a mark far out, and the centre too.", "Densities of states are of both spins, and are converged to about 5%, except beside narrow peaks and in dips. Those at the Fermi level are averaged over about 0.1 eV, so beside a steep edge they take in its tail.", "The rest of the states lies in shells that aren't named, such as most elements' outer s, or in no orbital, as between the atoms. Most metals' empty p shells aren't projected on, so their neighbours' counts and shares take in part of that weight.", "The d shell of La is wide enough to take in part of the neighbours' states, so its weight in the filled states and at the Fermi level can be too high.", "The f shell of La is empty in the free atom, so its count is mixed in from other states, and its weight in the filled states and at the Fermi level depends much on the projection.", "These states are calculated without spin–orbit coupling, which would split Ir 5d."], "values": {"filled_shells": {"La 5d": {"electrons_per_atom": 2.1, "centre_eV": -1.62, "lower_mark_eV": -4.8, "upper_mark_eV": -0.3}, "La 4f": {"electrons_per_atom": 0.1, "centre_eV": -1.03, "lower_mark_eV": -3.8, "upper_mark_eV": -0.1}, "Ir 5d": {"electrons_per_atom": 8.2, "centre_eV": -3.61, "lower_mark_eV": -6.3, "upper_mark_eV": -1.7}, "Pd 4d": {"electrons_per_atom": 9.3, "centre_eV": -4.06, "lower_mark_eV": -5.9, "upper_mark_eV": -2.4}, "Al 3p": {"electrons_per_atom": 2.1, "centre_eV": -3.7, "lower_mark_eV": -7.8, "upper_mark_eV": -0.7}}, "states_at_the_fermi_level_per_eV_per_atom": 0.38, "mean_states_per_eV_per_atom_in_ranges_from_the_fermi_level": {"−1.5 to 0 eV": 0.44, "−0.3 to 0 eV": 0.47, "0 to 0.3 eV": 0.34, "0 to 1.5 eV": 0.41}, "shares_at_the_fermi_level_percent": {"Al 3p": 32, "La 5d": 24, "Pd 4d": 13, "Ir 5d": 12, "La 4f": 4, "the rest": 15}, "states_at_the_fermi_level_per_eV_per_atom_of_its_element": {"La 5d": 0.73, "La 4f": 0.12, "Ir 5d": 0.38, "Pd 4d": 0.19, "Al 3p": 0.24}}, "structure": {"cell": {"a": 4.241, "c": 27.905}, "sites": [["La", "3a", 0, 0, 0], ["Ir", "3b", 0, 0, 0.5], ["Pd", "6c", 0, 0, 0.2302], ["Al", "6c", 0, 0, 0.1358], ["Al", "6c", 0, 0, 0.4085]], "relaxed_in": "r²SCAN", "starting_structure": "a calculated one from the Alexandria database"}, "ground_state": {"method": "r²SCAN", "program": "our DFT code", "energy_above_hull_meV_per_atom": 83, "magnetic_order": "none"}, "notes_on_the_results": {"notes": ["Within 1.5 eV of the Fermi level the density of states, per eV and atom and averaged over about 0.1 eV, is highest (0.58) at −1.35 eV. Within 1.5 eV of the Fermi level it is lowest (0.28) at −0.55 eV."]}, "run_times": {"this_property": ["Our DFT code, r²SCAN single point with density of states (8 atoms, 10×10×10 k-mesh, 18×18×18 k-mesh for the density of states): 32 s on 16 vCPUs (Intel Xeon)."]}}